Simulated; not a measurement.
{"formula": "ErPdSb", "space_group": "F-43m", "property": "the elastic constants, and the bulk, shear and Young's moduli", "method": {"name": "small strains, starting from the crystal as relaxed in BEEF-vdW", "program": "VASP 6.6.1", "run_in": "BEEF-vdW", "as_run": ["VASP strained the relaxed crystal, in BEEF-vdW."], "in_general": "The cell is strained slightly along each independent direction, its atoms are relaxed, and the elastic constants are read from the stresses, in the ground state's own method and magnetic order. The moduli are Hill's means for a dense polycrystal at 0 K. They say how a perfect crystal gives at first, and nothing of when it yields or breaks. Our DFT code, VASP or ABINIT gives the forces and stresses, and our own scripts fit the constants to them. Outside our DFT code they also relax the atoms, and they correct VASP's stress for its cutoff.", "caveats": ["Our PAW files hold the 4f electrons of Er in the core, as those of a trivalent ion, so its 4f moments and levels are left out unless a method treats that shell by name."]}, "notes": ["VASP strained the relaxed crystal, in BEEF-vdW."], "structure": {"cell": {"a": 6.599}, "sites": [["Er", "4a", 0, 0, 0], ["Pd", "4c", 0.25, 0.25, 0.25], ["Sb", "4b", 0.5, 0.5, 0.5]], "relaxed_in": "BEEF-vdW", "starting_structure": "a calculated one from the Materials Project"}, "values": {"bulk_modulus_in_GPa": 86, "shear_modulus_in_GPa": 41, "Young's_modulus_in_GPa": 106}, "notes_on_the_results": {"notes": ["Elastic constants in GPa (atoms relaxed under strains of about 1%): C₁₁ = 132, C₁₂ = 63.0, C₄₄ = 46.1.", "A polycrystal, by Hill's mean: bulk modulus 86.1 GPa, shear modulus 41.1 GPa, Young's modulus 106 GPa, Poisson's ratio 0.29."]}, "run_times": {"this_calculation": ["The learned potential PET-OMat, finite-difference Hessian to precondition DFT's relaxation, 2 runs (3 atoms): 16 to 18 s each on 4 vCPUs (AMD EPYC).", "VASP, BEEF-vdW relaxation in a fixed cell for the elastic constants, 2 runs (3 atoms, 16×16×16 k-mesh, 2 steps): 3.3 min each on 16 vCPUs (AMD EPYC).", "Together these used 1.8 vCPU-hours."]}}